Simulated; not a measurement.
{"material": "amorphous SiO₂/largely crystalline HfO₂ with an oxide layer of 75% Tm and 25% Po", "family": "dipole layers between amorphous silica and largely crystalline hafnia", "design": {"dopant": "Po", "codopant": "Tm", "share": 75}, "added_cations_1e14_per_cm2": {"Po": 1.81, "Tm": 5.44}, "method": "Learned potentials made this structure. NEP89 quenched the two films, and PET-MAD relaxed them, and then, with every mass set to 25 u, melted the middle of the stack at 5000 K, held it at 3200 K for 4.5 ps, cooled it to 1400 K in 9 ps and then to 100 K, and relaxed it. r²SCAN in our DFT code at 500 eV (PAW, Γ point, dipole correction) then relaxed it for up to 12 steps, towards 0.12 eV/Å. Atoms tagged 0 stayed where the potentials put them, and those tagged 2 moved as one body. The undoped stacks' and crystalline oxides' values were calculated beforehand in our DFT code, with the same PAW files. A threshold shift is the vacuum step of a blank, which is the same stack with a layer of HfO₂, less this stack's. The learned potential is poor for open 4f shells, so it melted Lu in place of Tm, and only the DFT relaxation tells the two apart. There Tm is trivalent, with its 4f electrons held in the core, so their levels are left out of the gap.", "check_against_measurements": "This method missed its check: for six elements, differences between mean shifts were 0.32 V off, where 0.25 was allowed and predicting no change gives 0.44. That supports a large change's direction, and not its size. The other quantities are unchecked. No measured shift was compared for Po. No measured shift was compared for Tm.", "limits": "There is no silicon channel, gate metal or fixed charge, and the layer was put at the interface by hand. The potentials have no explicit long-range electrostatics. PET-MAD's energies favour large dipoles more than r²SCAN's do, so it probably exaggerates differences between layers. The slab's free faces can set its gap. The melt's height is fixed by an assumed volume for each oxide, which the added thickness mostly repeats.", "note": "This is one small glass. Its step scatters from glass to glass by 0.6 to 1.2 V, depending on the layer, so only the mean of many is a prediction. A state's shares are as our DFT code divides it among the atoms, and another division would give other shares.", "caution": "Some of these results are doubtful; see the notes after them.", "zero_of_the_shifts": "The blank only adds HfO₂ to HfO₂, which should shift nothing, yet its vacuum step lies 0.26 ± 0.05 V from that of the stack with no layer, for an unknown cause. So the zero of these shifts is unsure by about that much, and those from the blank were mostly more negative than the measured ones.", "threshold_shift_of_all_cells_V": {"mean": -0.529, "standard_error": 0.073, "cells": 125, "mean_from_the_stack_with_no_layer": -0.262}, "r2SCAN": {"vacuum_step_hafnia_less_silica_eV": -0.486, "slab_gap_eV": 2.55, "highest_filled_state_shares": {"Si": 0.01, "O": 0.95, "Hf": 0.03, "Tm": 0.01, "Po": 0.01}, "lowest_empty_state_shares": {"Si": 0.03, "O": 0.48, "Hf": 0.0, "Tm": 0.03, "Po": 0.47}, "threshold_shift_V": -1.119, "largest_force_left_eV_per_angstrom": 0.104, "dopants": {"Po": {"effective_coordination_number": 3.48, "oxygen_bond_angstrom": 2.069, "share_of_its_oxygens_on_Si": 0.38, "share_of_its_oxygens_on_Hf": 0.25}, "Tm": {"effective_coordination_number": 5.37, "oxygen_bond_angstrom": 2.22, "share_of_its_oxygens_on_Si": 0.17, "share_of_its_oxygens_on_Hf": 0.71}}, "Si_O_Si_bridges": 45, "oxygens_on_one_Si": 6, "O_O_bonds": 0}, "structure_from_the_learned_potentials": {"cell_angstrom": [10.5, 10.5, 30.0], "elements": "Si Si O O Si O O Si O Si Si Si O O O O Si Si O O O O Si O O O O O Si O Si O O O O O Si O Si O Si O O O O O O O O O Si O Si Si Si Si O Si O O O O O Si Si O O O O O O Si O Hf O Hf O O O O O O O O O Hf O Hf Hf O O O O O O Hf Hf O Hf Hf O O O O O O Hf Hf O Hf Hf Hf O O Hf O Hf O O Hf O Hf O O Hf Hf O Hf O O O O O O Hf O O O O Hf O Hf O O Tm O Tm Tm O O O O Tm Tm O O Po O Tm O O O Po O O", "tags": "011000010001101000101101010110100101011010111000000101110001111011010101222121111121211212211212111121122221112122212222222212112221112211221111111111111111111111111", "positions_angstrom": [[4.136, 7.156, 6.669], [6.23, 2.318, 11.805], [6.346, 3.237, 13.085], [8.192, 3.64, 8.987], [0.783, 10.255, 6.32], [3.46, 0.611, 9.353], [5.888, 6.121, 8.887], [4.117, 6.321, 11.914], [10.328, 5.417, 8.265], [1.398, 2.364, 6.814], [1.23, 7.497, 6.24], [7.068, 6.606, 13.149], [8.933, 9.696, 11.695], [1.045, 3.868, 6.39], [2.656, 2.718, 10.532], [9.166, 0.664, 9.186], [3.33, 0.616, 7.745], [4.938, 7.411, 9.284], [5.541, 6.151, 12.707], [4.761, 0.127, 7.206], [5.923, 0.764, 12.223], [8.151, 5.479, 13.732], [5.347, 4.935, 7.865], [9.828, 3.515, 16.91], [4.253, 4.158, 8.774], [4.577, 1.254, 14.367], [7.31, 9.97, 7.422], [1.197, 6.332, 10.325], [9.242, 8.144, 11.394], [4.71, 5.647, 6.549], [8.674, 3.33, 10.461], [0.608, 2.029, 8.195], [0.932, 1.259, 5.685], [1.123, 0.586, 10.448], [3.703, 7.352, 8.227], [3.797, 4.895, 11.263], [5.804, 9.42, 7.49], [3.304, 0.526, 12.038], [5.341, 8.539, 14.832], [8.168, 1.87, 7.04], [0.042, 1.424, 9.579], [9.794, 10.191, 6.917], [7.676, 2.207, 11.067], [5.23, 2.764, 10.651], [2.648, 6.721, 12.564], [0.265, 6.257, 5.796], [1.03, 7.616, 7.869], [5.348, 8.243, 6.422], [2.071, 10.156, 7.339], [5.714, 8.797, 8.994], [7.937, 3.423, 7.413], [10.135, 2.652, 10.543], [8.584, 0.428, 7.664], [2.664, 1.09, 10.664], [3.953, 3.659, 10.275], [1.127, 6.53, 11.963], [6.418, 3.913, 7.237], [10.377, 4.962, 6.703], [2.784, 7.264, 5.812], [4.411, 7.44, 10.786], [0.136, 7.812, 12.226], [8.728, 4.61, 11.413], [7.179, 3.665, 16.71], [0.256, 6.779, 9.034], [4.579, 0.31, 13.049], [7.917, 7.332, 11.955], [2.973, 2.084, 7.116], [9.571, 7.661, 9.822], [0.846, 8.879, 5.469], [0.329, 5.359, 12.775], [8.918, 4.305, 6.458], [9.36, 4.652, 12.924], [3.502, 0.27, 24.467], [10.122, 7.268, 23.003], [5.988, 2.018, 22.703], [8.839, 5.639, 20.414], [5.986, 5.517, 22.71], [2.381, 6.909, 19.165], [5.552, 8.735, 18.516], [6.974, 2.421, 19.396], [10.173, 5.45, 18.689], [9.664, 3.206, 13.594], [0.737, 9.016, 22.711], [9.748, 1.702, 18.785], [0.734, 5.518, 22.716], [7.645, 8.347, 16.681], [1.753, 2.667, 17.458], [2.209, 2.019, 24.095], [5.522, 0.29, 18.949], [8.75, 3.767, 24.472], [8.711, 2.023, 22.507], [6.168, 1.228, 17.245], [9.683, 0.228, 21.001], [3.464, 2.025, 22.511], [7.451, 10.411, 19.743], [10.122, 3.768, 23.0], [3.356, 2.228, 20.437], [6.716, 6.631, 17.18], [0.499, 3.395, 18.8], [8.551, 1.784, 20.424], [5.987, 9.017, 22.708], [4.134, 7.866, 15.63], [9.629, 3.678, 20.69], [3.462, 9.016, 22.514], [3.5, 3.767, 24.469], [8.708, 5.517, 22.515], [2.208, 5.516, 24.1], [0.513, 7.366, 18.699], [4.814, 7.03, 20.774], [8.802, 8.968, 20.338], [2.208, 9.016, 24.098], [1.269, 0.237, 18.445], [8.75, 0.27, 24.462], [8.749, 7.268, 24.473], [7.457, 9.016, 24.096], [10.142, 7.208, 20.776], [10.125, 0.268, 22.994], [6.309, 3.766, 24.521], [3.459, 5.517, 22.513], [7.459, 2.019, 24.092], [3.499, 7.267, 24.468], [4.875, 0.268, 22.997], [6.312, 0.27, 24.521], [1.059, 3.766, 24.527], [3.508, 5.543, 20.327], [7.457, 5.516, 24.098], [4.34, 2.181, 18.694], [5.792, 3.597, 18.201], [1.062, 0.269, 24.521], [1.059, 7.27, 24.531], [6.309, 7.268, 24.524], [3.188, 10.167, 18.264], [4.65, 0.591, 20.754], [1.551, 1.58, 19.878], [4.871, 3.767, 22.996], [8.711, 9.014, 22.513], [4.585, 3.824, 20.897], [0.188, 9.27, 19.262], [0.737, 2.019, 22.708], [4.872, 7.266, 22.997], [4.754, 9.26, 13.474], [6.23, 6.91, 19.233], [7.522, 7.241, 20.767], [2.096, 4.082, 19.944], [3.511, 8.161, 17.587], [1.329, 8.197, 17.057], [0.004, 9.168, 15.648], [6.238, 2.561, 15.033], [8.892, 9.956, 16.763], [8.15, 1.484, 14.972], [10.491, 0.279, 14.076], [4.658, 3.421, 16.334], [0.292, 2.358, 15.357], [8.515, 5.341, 17.024], [6.205, 9.488, 15.798], [7.435, 5.081, 19.1], [8.921, 0.909, 13.029], [2.234, 2.739, 14.813], [8.262, 1.509, 17.156], [0.857, 0.482, 16.505], [9.201, 7.344, 15.932], [8.586, 7.826, 18.584], [3.322, 1.889, 16.239], [6.67, 7.574, 14.4], [4.799, 5.389, 18.724]]}, "structure_after_r2SCAN": {"cell_angstrom": [10.5, 10.5, 30.0], "elements": "Si Si O O Si O O Si O Si Si Si O O O O Si Si O O O O Si O O O O O Si O Si O O O O O Si O Si O Si O O O O O O O O O Si O Si Si Si Si O Si O O O O O Si Si O O O O O O Si O Hf O Hf O O O O O O O O O Hf O Hf Hf O O O O O O Hf Hf O Hf Hf O O O O O O Hf Hf O Hf Hf Hf O O Hf O Hf O O Hf O Hf O O Hf Hf O Hf O O O O O O Hf O O O O Hf O Hf O O Tm O Tm Tm O O O O Tm Tm O O Po O Tm O O O Po O O", "tags": "011000010001101000101101010110100101011010111000000101110001111011010101222121111121211212211212111121122221112122212222222212112221112211221111111111111111111111111", "positions_angstrom": [[4.136, 7.156, 6.669], [6.213, 2.274, 11.711], [6.228, 3.268, 12.932], [8.192, 3.64, 8.987], [0.783, 10.255, 6.32], [3.46, 0.611, 9.353], [5.888, 6.121, 8.887], [4.163, 6.277, 11.919], [10.328, 5.417, 8.265], [1.398, 2.364, 6.814], [1.23, 7.497, 6.24], [7.117, 6.594, 13.13], [8.919, 9.656, 11.719], [1.045, 3.868, 6.39], [2.668, 2.706, 10.558], [9.166, 0.664, 9.186], [3.33, 0.616, 7.745], [4.938, 7.411, 9.284], [5.577, 6.178, 12.732], [4.761, 0.127, 7.206], [5.961, 0.723, 12.163], [8.167, 5.444, 13.729], [5.347, 4.935, 7.865], [9.766, 3.307, 16.762], [4.253, 4.158, 8.774], [4.627, 1.116, 14.344], [7.31, 9.97, 7.422], [1.205, 6.306, 10.307], [9.268, 8.129, 11.383], [4.71, 5.647, 6.549], [8.688, 3.336, 10.452], [0.608, 2.029, 8.195], [0.932, 1.259, 5.685], [1.123, 0.579, 10.452], [3.703, 7.352, 8.227], [3.932, 4.827, 11.287], [5.804, 9.42, 7.49], [3.336, 0.462, 12.012], [5.382, 8.469, 14.78], [8.168, 1.87, 7.04], [0.049, 1.417, 9.576], [9.794, 10.191, 6.917], [7.696, 2.214, 11.052], [5.236, 2.641, 10.507], [2.674, 6.649, 12.532], [0.265, 6.257, 5.796], [1.03, 7.616, 7.869], [5.348, 8.243, 6.422], [2.071, 10.156, 7.339], [5.714, 8.797, 8.994], [7.937, 3.423, 7.413], [10.146, 2.649, 10.54], [8.584, 0.428, 7.664], [2.673, 1.073, 10.675], [3.984, 3.615, 10.264], [1.151, 6.513, 11.94], [6.418, 3.913, 7.237], [10.377, 4.962, 6.703], [2.784, 7.264, 5.812], [4.422, 7.401, 10.786], [0.182, 7.815, 12.196], [8.751, 4.628, 11.383], [7.208, 3.575, 16.511], [0.256, 6.779, 9.034], [4.632, 0.234, 13.004], [7.976, 7.263, 11.92], [2.973, 2.084, 7.116], [9.589, 7.666, 9.807], [0.846, 8.879, 5.469], [0.335, 5.365, 12.772], [8.918, 4.305, 6.458], [9.372, 4.653, 12.896], [3.532, 0.102, 24.284], [10.151, 7.1, 22.82], [6.018, 1.85, 22.52], [8.874, 5.454, 20.243], [6.015, 5.349, 22.527], [2.378, 6.714, 18.954], [5.584, 8.552, 18.402], [7.114, 2.356, 19.148], [10.187, 5.297, 18.485], [9.654, 3.201, 13.543], [0.766, 8.848, 22.528], [9.792, 1.539, 18.622], [0.764, 5.351, 22.533], [7.737, 8.256, 16.557], [1.805, 3.045, 17.072], [2.238, 1.851, 23.912], [5.48, 0.123, 18.712], [8.78, 3.599, 24.289], [8.741, 1.855, 22.324], [6.164, 1.21, 17.084], [9.716, 0.078, 20.829], [3.494, 1.857, 22.328], [7.471, 10.288, 19.528], [10.151, 3.6, 22.817], [3.395, 2.102, 20.264], [6.793, 6.536, 16.992], [0.547, 3.226, 18.593], [8.593, 1.628, 20.24], [6.016, 8.849, 22.525], [4.164, 7.684, 15.452], [9.672, 3.514, 20.515], [3.492, 8.848, 22.331], [3.529, 3.599, 24.286], [8.738, 5.349, 22.332], [2.237, 5.349, 23.917], [0.506, 7.216, 18.553], [4.829, 6.863, 20.609], [8.807, 8.849, 20.177], [2.237, 8.848, 23.915], [1.383, -0.117, 18.244], [8.78, 0.102, 24.279], [8.778, 7.1, 24.29], [7.486, 8.848, 23.913], [10.176, 7.01, 20.578], [10.154, 0.1, 22.812], [6.339, 3.598, 24.338], [3.489, 5.349, 22.33], [7.488, 1.851, 23.909], [3.528, 7.099, 24.285], [4.904, 0.1, 22.814], [6.341, 0.102, 24.338], [1.089, 3.598, 24.344], [3.526, 5.38, 20.149], [7.486, 5.348, 23.915], [4.361, 2.1, 18.526], [5.843, 3.485, 18.037], [1.091, 0.101, 24.338], [1.088, 7.102, 24.348], [6.338, 7.1, 24.341], [3.367, 9.982, 18.082], [4.693, 0.463, 20.54], [1.686, 1.436, 19.412], [4.9, 3.599, 22.813], [8.74, 8.846, 22.33], [4.639, 3.681, 20.698], [0.228, 9.079, 19.22], [0.766, 1.852, 22.525], [4.901, 7.098, 22.814], [4.837, 9.179, 13.395], [6.259, 6.75, 19.085], [7.572, 7.074, 20.583], [2.107, 3.904, 19.836], [3.605, 7.929, 17.457], [1.396, 8.332, 17.046], [0.092, 9.161, 15.489], [6.184, 2.545, 14.887], [8.966, 9.917, 16.534], [7.996, 1.305, 14.721], [10.528, 0.357, 14.004], [4.666, 3.43, 16.197], [0.44, 2.352, 15.206], [8.552, 5.21, 16.84], [6.147, 9.377, 15.853], [7.468, 4.965, 18.899], [8.953, 0.922, 12.954], [2.362, 2.593, 14.553], [8.286, 1.478, 17.018], [1.003, 0.503, 16.408], [9.354, 7.289, 15.822], [8.643, 7.746, 18.402], [3.318, 1.926, 16.169], [6.801, 7.621, 14.349], [4.811, 5.287, 18.536]]}, "notes_on_the_results": {"known_limit": "Where our DFT code holds a lanthanide's 4f shell in the core, it uses pslibrary's PAW files with an added f projector. That projector was set by agreement with VASP, so a repeat in VASP isn't wholly independent. "}, "run_times": ["melt and quench of 2 cells with the learned potential PET-MAD, 64 runs (165 atoms): 2,279 to 7,648 s each on 4 vCPUs (AMD EPYC, Intel Xeon).", "r²SCAN relaxation in our DFT code, 127 runs (165 atoms): 363 to 1,879 s each on 16 vCPUs (AMD EPYC, Intel Xeon).", "HSE06 single point in our DFT code, 4 runs (165 atoms): 775 to 1,304 s each on 16 vCPUs (AMD EPYC, Intel Xeon)."]}